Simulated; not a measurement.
{"formula": "NH3", "space_group": "P2_13", "property": "lattice thermal conductivity", "of": {"temperature_K": 300}, "method": {"name": "the phonons' Boltzmann equation with three-phonon, four-phonon and isotope scattering, and wave-like tunnelling between branches, on forces from r²SCAN+rVV10", "program": "The DFT code, phono3py 4.13 and FourPhonon 1.3, with our own scripts for the force constants", "known_error": "In our tests near 300 K, some in PBEsol, crystals that were too anharmonic for this method or had imaginary modes came out at 0.3 to 4 times the measured value."}, "notes": ["Wavevectors q are in the reciprocal axes of the conventional cell.", "The remaining notes are on the crystal's structure and ground state.", "One of its competing phases is an azide, and r²SCAN makes azides too stable beside N₂. So an azide can seem stable though the real one would release energy by giving off N₂.", "In a crystal of molecules, the gap in r²SCAN+rVV10 was typically 35 to 45% narrower than by G₀W₀ in our tests."], "caution": "Some of these results are doubtful; see the notes after them.", "values": {"conductivity_W_per_m_K": null}, "structure": {"cell": {"a": 4.889}, "sites": [["N", "4a", 0.0337, 0.0337, 0.0337], ["H", "12b", 0.0218, 0.3593, 0.3665]], "relaxed_in": "r²SCAN+rVV10", "starting_structure": "a calculated one from the Materials Project"}, "ground_state": {"method": "r²SCAN+rVV10", "program": "dft", "energy_above_hull_meV_per_atom": 0, "magnetic_order": "none"}, "notes_on_the_results": {"notes": ["The conductivity isn't settled, since the calculation gives its phonons a mean width of 63.5% of their frequencies, counting none as over 100%, which is too wide for the method, whose limit is 8%. That width may be the method's error, since the crystal has stiff bonds, with phonons up to 3515 cm⁻¹, and where such bonds swing, as in a molecular ion, this method can overstate four-phonon scattering. Without four-phonon scattering, whose calculated rates are unsure once they are so high, the mean width would be 7.6%. The fitted force constants give no imaginary phonon.", "Much of the heat would pass by tunnelling between modes, which this method overestimates in a crystal of weakly bound layers, chains or molecules. The solution itself came to 5.15 W/(m K), as a mean over directions. That and the figures below may be far off, and count as no values. In our tests, crystals that were too anharmonic mostly came out at 0.4 to 0.9 times their measured conductivities, but CuI at 4 times. The force constants were fitted to the forces in 84 randomly displaced supercells, with Born charges found by perturbation theory with r²SCAN.", "The heat capacity is 2.43 MJ/(m³ K). In displacements as large as classical thermal motion's, the cubic forces are 20% of the harmonic ones. The strongest bonds set that figure, which says little of a loosely held atom. Over all the modes, most of which carry little heat, the phonons' widths are on average 63.5% of their frequencies, and would be 7.6% without four-phonon scattering. Four-phonon collisions make 65% of the scattering of those that carry the heat.", "Half of the heat is carried by phonons below 57 cm⁻¹, and nine tenths below 159, in a spectrum that reaches 3515 and whose widest gap runs from 1709 to 3359. Half is carried by free paths of over 1.9 nm, in modes that hold 1.2% of the heat capacity. Half is carried by phonons that are faster than 2.5 km/s, and half by those that live longer than 0.54 ps. These medians follow whichever modes still carry the heat, so more scattering can raise them.", "By frequency, 30% of the heat is carried below 40 cm⁻¹, and from there, in steps of 20 cm⁻¹, the shares are 22, 21, 5, 3, 5, 5, 5 and 2%, with 3% above 200. By branch, counted from the lowest at each wavevector, the first 6 carry 31, 28, 21, 1, 2 and 3%, and the other 42 together 15%.", "These are the 8 modes with the largest shares of the heat on this mesh of 343 wavevectors, each with its number of equivalent wavevectors, its frequency, speed and lifetime, and their joint share: branch 3 at q = (1/7, 0, 0), ×6, 38 cm⁻¹, 3.9 km/s, 1.2 ps, 8.3%; branch 2 at q = (1/7, 1/7, 0), ×12, 45 cm⁻¹, 3.1 km/s, 1.0 ps, 7.6%; branch 2 at q = (1/7, 0, 0), ×6, 31 cm⁻¹, 3.2 km/s, 1.6 ps, 7.5%; branch 3 at q = (1/7, 1/7, 0), ×12, 62 cm⁻¹, 4.1 km/s, 0.56 ps, 7.2%; branch 1 at q = (1/7, 0, 0), ×6, 30 cm⁻¹, 2.9 km/s, 1.5 ps, 5.6%; branch 1 at q = (1/7, 1/7, 0), ×12, 28 cm⁻¹, 2.1 km/s, 1.6 ps, 5.3%; branch 2 at q = (1/7, 1/7, 1/7), ×8, 42 cm⁻¹, 2.4 km/s, 1.5 ps, 3.9%; branch 1 at q = (2/7, 1/7, 1/7), ×24, 57 cm⁻¹, 2.4 km/s, 0.56 ps, 3.8%. The modes nearest Γ also stand for the longer waves that the mesh misses, so their shares, and those of the lowest frequencies, depend on the mesh. The four-phonon rates are sampled at random, so the lifetime and share of a mode that is scattered mostly that way can be far off.", "It would be 15% higher without four-phonon scattering, the same with one isotope of each element, and the same by relaxation times, which treat every collision as resisting the flow. Tunnelling between modes gives 95% of it, or 4.9 W/(m K), which is left out of the shares of the heat above. In grains of 100 nm, whose walls scatter every phonon, it is 5.15 W/(m K), or 100% as much. That includes 4.9 W/(m K) of tunnelling, which was calculated again with the walls' scattering added to the modes' widths. Of the heat in those grains, tunnelling aside, half is carried below 57 cm⁻¹ and nine tenths below 159, and the lowest three branches carry 79%. Tunnelling isn't calculated again for the mean values without four-phonon scattering and with one isotope of each element, but is held at 4.9 W/(m K).", "By the fitted force constants, the lowest optical mode at Γ is 128 cm⁻¹, with 74% of its kinetic energy on N and 26% on H; and the lowest mode of the waves that double the cell, at M, is 89 cm⁻¹, with 80% of its kinetic energy on N and 20% on H. A mode can be low because its atoms are heavy, so these shares needn't show which atom is held most loosely.", "At 300 K its phonons are strongly damped. Heat then also shifts their frequencies, which is left out, and can change the value by a third or more. The widths and the four-phonon share may be too high, and the conductivity too low, since the crystal has stiff bonds, with phonons up to 3515 cm⁻¹, and where such bonds swing, as in a molecular ion, this method can overstate four-phonon scattering. Hydrogen's zero-point motion is large, and its effect on the force constants is left out. In our test, r²SCAN gave LiH 1.5 times its measured conductivity, and NaH 3 times a pressed pellet's.", "A separate calculation of its harmonic spectrum, by frozen waves, found no imaginary mode at its own wavevectors."]}, "run_times": {"this_property": ["Drawing of randomly displaced supercells: 3 s on 4 vCPUs (AMD EPYC).", "r²SCAN+rVV10 single point, 72 runs: from 3 s to 12 s (both of those: 80 atoms, 12 k-points) on 16 vCPUs, summing to 6.5 min.", "r²SCAN+rVV10 single point, 16 runs: from 8 s (48 atoms, 2×2×2 k-mesh) to 12 s (48 atoms, 9 k-points) on 4 vCPUs (Intel Xeon), summing to 2.5 min.", "r²SCAN DFPT permittivity and Born charges with their ground state (16 atoms, 5×5×5 k-mesh, further k-points of its own for the field's response): 6 s on 16 vCPUs (AMD EPYC).", "phono3py and FourPhonon, phonon Boltzmann transport with three-phonon scattering and randomly sampled four-phonon processes, after a fit of force constants to given forces (16 atoms, 343 three-phonon q-points): 1.9 min on 16 vCPUs (AMD EPYC).", "Together these used 2.4 vCPU-hours."]}}